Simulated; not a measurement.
{"formula": "In3AlAs4", "space_group": "P-43m", "property": "a dopant's or impurity's charge states, levels and formation energy", "of": {"defect": "Ni on Al's site"}, "series": ["Guests on Al's site in In3AlAs4 (P-43m)", "Ni on Al's site in different crystals"], "results": {"r²SCAN+rVV10": {"method": {"name": "r²SCAN+rVV10 supercell at one k-point, searched from several starting structures in PBEsol, corrected for its size, and set against HSE06's band edges, with the energies of the states that are stable or nearly so from a larger supercell of 96 atoms at four k-points", "program": "VASP 6.6.1 for the supercells and the alignment of the band edges, and our DFT code for the host's permittivities, gap in HSE06 and competing phases, with our own scripts for the search, the relaxations and the size correction", "known_error": "As it's run here, against 45 measured levels of 3d metals on a site (19 in Si or Ge), this method was 0.21 eV off on average, or 17% of the gap (101% at worst), and mostly too high, where guessing mid-gap is 24% off. Any that it didn't find in the gap (8) count as at its edge. That missed our pass mark, since it often mistook the change from one guest to another. As it's run here, 30 levels of 3d metals were 0.19 eV from measured ones on average, or 22% of their mean depth, and mostly too high. Any that it didn't find in the gap (1) count as at its edge. The tests of the method as it's run here weren't blind: the calculation, and our rules for which values count, were refined after results on those cases had been seen, though nothing was fitted to them. With earlier builds and no larger supercell, a blind test passed our mark on 28 levels of Ti to Cu, nearly all in tetrahedral semiconductors, whose depths were 0.18 eV from measured ones on average (21% of the mean depth), though both in gaps of over 3.5 eV were 0.8 eV too high. Formation energies were checked only for 8 interstitial 3d metals in Si, and were 0.43 eV (16%) from measured ones on average, and mostly too low.", "formation_energies": "They are VASP's, all raised by 0.01 eV, which is our DFT code's difference from it on single points at a charge of 0, each with its own elements. That is because VASP's PAW files here are lighter."}, "values": {"host_band_gap_in_HSE06_eV": 1.04, "stable_charges": [0, -1], "transition_levels": [{"charges": "0/-1", "above_valence_band_eV": 0.56, "below_conduction_band_eV": 0.48}], "formation_energy_with_fermi_level_at_valence_band_top_eV": {"+1": 1.8, "0": 1.64, "-1": 2.2, "-2": 3.5}, "formation_energy_with_fermi_level_in_mid_gap_eV": 1.64, "growth_for_these_energies": {"favours_the_defect": "most", "chemical_potentials_from_elements_at_0_K_eV": {"Ni": -0.38, "Al": -0.96}, "in_equilibrium_with": ["the phases into which the crystal would decompose, in its place", "solid NiAs₂ from the Materials Project", "solid AlAs from the Materials Project", "solid NiAl from the Materials Project"]}, "unpaired_electrons": {"0": 3, "-1": 2}}, "bader_charges": {"method": "Bader's partition of r²SCAN+rVV10's density in our DFT code, on VASP's structures and spins, in units of e. They are usually much smaller than formal charges.", "by_the_cell's_charge": {"0": {"guest": 0.38, "atom_that_it_replaces": 2.08, "nearest_neighbours": [{"element": "As", "count": 4, "mean_charge": -0.71, "in_the_perfect_crystal": -1.15}]}, "−1": {"guest": 0.39, "atom_that_it_replaces": 2.08, "nearest_neighbours": [{"element": "As", "count": 4, "mean_charge": -0.75, "in_the_perfect_crystal": -1.15}]}}}, "second_code": {"method": "Our DFT code repeated the stable states in r²SCAN+rVV10 as single points on VASP's structures and spins, with its own PAW files and its own energies of the elements. It then searched each for a lower electronic state, with the spin free and the atoms held. The structures, the band edges, any change in a larger supercell and any hydrogen-like estimate are taken from the first calculation, so those aren't checked.", "levels_above_valence_band": {"(0/−1)": {"VASP_eV": 0.56, "dft_eV": 0.54, "difference_as_percent_of_the_gap": -1.3}}, "formation_energy_from_the_elements_in_mid_gap": {"VASP_eV": 2.21, "dft_eV": 2.22, "difference_as_percent": 0.6}, "search_by_charge": {"0": "It found no state more than 0.05 eV lower.", "−1": "It found no state more than 0.05 eV lower."}}}, "HSE06": {"method": {"name": "HSE06 supercell at one k-point, with the atoms relaxed from where r²SCAN+rVV10 left them after a search in PBEsol, and also from where the other hybrid did, and corrected for its size, with r²SCAN+rVV10's changes of energy in a larger supercell of 96 atoms at four k-points", "program": "Our DFT code, after the semilocal runs in VASP 6.6.1, with our own scripts for the search, the relaxations and the size correction", "known_error": "As it's run here, against 45 measured levels of 3d metals on a site (19 in Si or Ge), this method was 0.18 eV off on average, or 16% of the gap (101% at worst), where guessing mid-gap is 24% off. Any that it didn't find in the gap (7) count as at its edge. That missed our pass mark, since it often mistook the change from one guest to another. As it's run here, 30 levels of 3d metals were 0.18 eV from measured ones on average, or 21% of their mean depth. Any that it didn't find in the gap (5) count as at its edge. The tests of the method as it's run here weren't blind: the calculation, and our rules for which values count, were refined after results on those cases had been seen, though nothing was fitted to them."}, "values": {"host_band_gap_eV": 1.04, "stable_charges": [0, -1], "transition_levels": [{"charges": "0/-1", "above_valence_band_eV": 0.15, "below_conduction_band_eV": 0.88}]}}, "DD-RSH-CAM": {"method": {"name": "DD-RSH-CAM supercell at one k-point, with the atoms relaxed from where r²SCAN+rVV10 left them after a search in PBEsol, and also from where the other hybrid did, and corrected for its size, with r²SCAN+rVV10's changes of energy in a larger supercell of 96 atoms at four k-points", "program": "Our DFT code, after the semilocal runs in VASP 6.6.1, with our own scripts for the search, the relaxations and the size correction", "known_error": "As it's run here, against 42 measured levels of 3d metals on a site (19 in Si or Ge), this method was 0.23 eV off on average, or 19% of the gap (89% at worst), where guessing mid-gap is 24% off. Any that it didn't find in the gap (7) count as at its edge. That missed our pass mark, since it often mistook the change from one guest to another. It gave no value for 3 more. As it's run here, 27 levels of 3d metals were 0.44 eV from measured ones on average, or 51% of their mean depth. We count that as a miss. Any that it didn't find in the gap (7) count as at its edge. It gave no value for 3 more, which may be the harder ones. The tests of the method as it's run here weren't blind: the calculation, and our rules for which values count, were refined after results on those cases had been seen, though nothing was fitted to them."}, "values": {"host_band_gap_eV": 1.15, "stable_charges": [0, -1], "transition_levels": [{"charges": "0/-1", "above_valence_band_eV": 0.01, "below_conduction_band_eV": 1.14}]}}}, "formation_energy_from_the_elements_in_mid_gap": {"about": "The guest comes from its element at 0 K, and any atom that it replaces returns to its own, so no compound limits their chemical potentials. The Fermi level is in the middle of HSE06's gap, and each method has its own lowest charge there. The elements have r²SCAN's structures and magnetic orders in each method, but for weak moments and moves worth under 0.05 eV, and any change that r²SCAN found in a larger supercell is added in each. Unless it's noted otherwise, the r²SCAN and rev-vdW-DF2 values are VASP's, shifted by our DFT code's difference from it on single points in r²SCAN. The HSE06 value comes from the same code and supercells as its levels, with no dispersion forces. The rev-vdW-DF2 value comes from single points in VASP on r²SCAN's structures and spins, at each charge within 0.5 eV of the lowest in r²SCAN. HSE06's and rev-vdW-DF2's formation energies haven't been checked against measurements. The charge in mid-gap is 0 in r²SCAN+rVV10, −1 in HSE06, 0 in rev-vdW-DF2. HSE06's value rests on elemental Ni, and a hybrid is poorly suited to a magnetic metal.", "r²SCAN+rVV10": {"program": "VASP, shifted towards our DFT code", "charge": 0, "energy_eV": 2.22}, "HSE06": {"program": "our DFT code", "charge": -1, "energy_eV": 1.7, "by_charge_with_fermi_level_at_valence_band_top_eV": {"0": 2.07, "−1": 2.22}}, "rev-vdW-DF2": {"program": "VASP, shifted towards our DFT code", "charge": 0, "energy_eV": 2.05}, "agreement": {"on_the_sign": "they agree", "spread_eV": 0.52, "spread_as_percent_of_the_mean_size": 26}}, "explaining_quantities": {"about": "These are for the first supercell, and the charges that came out stable, except those whose energy is only an estimate. Each functional relaxes from the last one's structure, and stops once it's predicted to gain under 8 meV more (16 in r²SCAN, after its first step), so distances may be a few hundredths of an Å off its own minimum, or still the last one's. One k-point can split bonds that should be equal, by as much as 6% for a soft centre in a narrow gap, and so a splitting of that size doesn't show a real distortion. A guest's move off its site may be false too. Orbitals are Kohn–Sham ones at the supercell's one k-point, which misses the band edges, and count from that functional's own valence-band top with no correction for the cell's charge, so they aren't transition levels. The nearest atoms needn't all be bonded.", "host_band_edges_on_r²SCAN+rVV10's_structure_with_the_mean_potentials_aligned": {"r²SCAN+rVV10": {"valence_band_top_eV": 0.0, "conduction_band_bottom_eV": 0.74}, "HSE06": {"valence_band_top_eV": -0.17, "conduction_band_bottom_eV": 0.87}}, "host_static_permittivity_in_r²SCAN_principal_values": [13.6, 13.6, 13.6], "r²SCAN+rVV10": {"moments_and_shares": "within VASP's atomic spheres", "nearest_atoms_of_the_replaced_atom_Å": {"As": [2.48, 2.48, 2.48, 2.48]}, "by_charge": {"0": {"nearest_atoms_Å": {"As": [2.35, 2.35, 2.35, 2.35]}, "guest_off_its_site_Å": 0.01, "largest_move_of_a_host_atom_Å": 0.13, "the_cell's_moment_μB": 3, "moment_on_the_guest_μB": 1.27, "highest_filled_orbital": {"eV": -0.26, "percent_on_the_guest": 14}, "lowest_empty_orbital": {"eV": 0.33, "percent_on_the_guest": 55}}, "-1": {"nearest_atoms_Å": {"As": [2.34, 2.34, 2.37, 2.38]}, "guest_off_its_site_Å": 0.14, "largest_move_of_a_host_atom_Å": 0.18, "the_cell's_moment_μB": 2, "moment_on_the_guest_μB": 1.19, "highest_filled_orbital": {"eV": 0.06, "percent_on_the_guest": 43}, "lowest_empty_orbital": {"eV": 0.83, "percent_on_the_guest": 69}}}}, "HSE06": {"moments_and_shares": "Hirshfeld's and Voronoi's, in our DFT code", "nearest_atoms_of_the_replaced_atom_Å": {"As": [2.48, 2.48, 2.48, 2.48]}, "by_charge": {"0": {"nearest_atoms_Å": {"As": [2.37, 2.38, 2.38, 2.38]}, "guest_off_its_site_Å": 0.02, "largest_move_of_a_host_atom_Å": 0.11, "the_cell's_moment_μB": 3, "moment_on_the_guest_μB": 1.5, "highest_filled_orbital": {"eV": -0.39, "percent_on_the_guest": 4}, "lowest_empty_orbital": {"eV": 0.6, "percent_on_the_guest": 34}}, "-1": {"nearest_atoms_Å": {"As": [2.42, 2.42, 2.45, 2.45]}, "guest_off_its_site_Å": 0.14, "largest_move_of_a_host_atom_Å": 0.11, "the_cell's_moment_μB": 2, "moment_on_the_guest_μB": 1.53, "highest_filled_orbital": {"eV": -0.29, "percent_on_the_guest": 10}, "lowest_empty_orbital": {"eV": 1.7, "percent_on_the_guest": 61}}}}, "DD-RSH-CAM": {"moments_and_shares": "Hirshfeld's and Voronoi's, in our DFT code", "nearest_atoms_of_the_replaced_atom_Å": {"As": [2.48, 2.48, 2.48, 2.48]}, "by_charge": {"0": {"nearest_atoms_Å": {"As": [2.48, 2.49, 2.49, 2.52]}, "guest_off_its_site_Å": 0.09, "largest_move_of_a_host_atom_Å": 0.13, "the_cell's_moment_μB": 3, "moment_on_the_guest_μB": 1.91, "highest_filled_orbital": {"eV": -0.43, "percent_on_the_guest": 2}, "lowest_empty_orbital": {"eV": -0.03, "percent_on_the_guest": 5}}, "-1": {"nearest_atoms_Å": {"As": [2.48, 2.48, 2.5, 2.51]}, "guest_off_its_site_Å": 0.11, "largest_move_of_a_host_atom_Å": 0.08, "the_cell's_moment_μB": 2, "moment_on_the_guest_μB": 1.87, "highest_filled_orbital": {"eV": -0.37, "percent_on_the_guest": 2}, "lowest_empty_orbital": {"eV": 2.51, "percent_on_the_guest": 4}}}}}, "structure": {"host": {"relaxed_in": "r²SCAN+rVV10", "relaxed_by": "our DFT code", "cell": {"a": 5.973}, "sites": [["In", "3c", 0, 0.5, 0.5], ["Al", "1a", 0, 0, 0], ["As", "4e", 0.2392, 0.2392, 0.2392]], "starting_structure": "an ordered model of a disordered alloy, made by putting other elements into a structure from the Materials Project or the Crystallography Open Database and relaxing it with the learned potential PET-OMat"}, "defect_in_r²SCAN+rVV10": {"supercell_vectors_Å": [[-5.973, -5.973, 5.973], [-5.973, 5.973, 5.973], [-5.973, 0.0, -11.945]], "the_16_nearest_atoms_from_the_guest_by_charge_Å": {"0": [["As", 1.36, -1.35, -1.36], ["As", 1.36, 1.36, 1.35], ["As", -1.35, 1.35, -1.36], ["As", -1.36, -1.36, 1.35], ["In", 0.01, 2.96, 2.95], ["In", 0.0, -2.96, 2.96], ["In", -2.96, 2.96, -0.01], ["In", -2.96, -2.97, 0.01], ["In", 0.01, -2.96, -2.97], ["In", -2.96, -0.02, 2.96], ["In", 0.0, 2.96, -2.97], ["In", 2.97, 0.01, 2.96], ["In", 2.96, -2.96, -0.02], ["In", -2.96, 0.01, -2.97], ["In", 2.97, 2.96, 0.0], ["In", 2.97, -0.02, -2.98]], "-1": [["As", 1.42, -1.21, -1.41], ["As", -1.43, -1.2, 1.42], ["As", -1.34, 1.45, -1.31], ["As", 1.32, 1.45, 1.34], ["In", 0.03, -2.81, -2.96], ["In", -0.04, -2.81, 2.97], ["In", -2.98, -2.82, 0.05], ["In", 2.97, -2.82, -0.04], ["In", -2.95, 0.16, -2.93], ["In", 2.94, 0.16, 2.95], ["In", -0.03, 3.06, -2.93], ["In", 2.94, 3.06, 0.03], ["In", 0.02, 3.06, 2.95], ["In", 3.01, 0.09, -3.0], ["In", -2.95, 3.06, -0.02], ["In", -3.02, 0.09, 3.02]]}}}, "notes": {"on all the methods": ["Charges from +3 to −3 were calculated, in a supercell of 48 atoms whose images lie 10.3 Å apart. There, at one mean-value k-point, away from Γ, VASP relaxed 47 defect structures with PBEsol, and then, with r²SCAN+rVV10, the best at each charge that the defect held. A relaxation stops, often at its first step in the second functional, once it is predicted to gain under 4 meV more in the first or 8 meV in the second (16 after its first step), and that gain is counted. One that runs out of steps may have up to 50 meV left. The size correction (after Kumagai and Oba) uses a static permittivity of 13.6. Of the structures in PBEsol, 16 began from random distortions, at charges of +1, 0, −1 and −2. Where PBEsol left other forms near the best there, the lowest few were relaxed in r²SCAN+rVV10 too. That stage found no clearly lower state that is counted.", "Only the nearest neighbours are listed, so longer bonds may be left out.", "Every value leaves out spin–orbit coupling, which in r²SCAN+rVV10 narrows the host's gap by 0.10 eV (14%).", "The host was relaxed with its symmetry kept. On a coarser k-mesh that both codes took, VASP's gap with the supercell's PAW files differs from our DFT code's in HSE06 by −0.013 eV (−1.3%), and in DD-RSH-CAM by −0.074 eV (−6.4%). The conduction-band bottom is set by our DFT code's gap, so depths below it from VASP's cells would change by as much against VASP's own.", "DD-RSH-CAM's share of exact exchange comes from the electronic permittivity in r²SCAN, and wasn't made self-consistent. Fitted to the screening in the random-phase approximation on r²SCAN's bands, its inverse range is 1.17 Å⁻¹.", "The search can still miss a lower structure. In 91 settled defects of a random sample, twelve further random starting structures at each charge that they held lowered the least energy at some Fermi level by over 0.1 eV in 11, in r²SCAN's first supercell. The median of those falls was 0.4 eV (17% of the gap), and the largest 1.9 eV. Counting unstable charges too, 27 of 424 states fell by over 0.1 eV. This record's values include no such further random structures.", "To scale any error here, 0.1 eV is 9.6% of this crystal's gap in HSE06. The tests and other runs of ours that the methods' notes cite mostly used earlier builds of the programs."], "on r²SCAN+rVV10": ["Aligned by the mean electrostatic potential, HSE06's valence-band top lies 0.17 eV below r²SCAN+rVV10's, and its conduction-band bottom 0.13 eV above r²SCAN+rVV10's, whose gap is 0.74 eV with the supercell's settings. Unless it is said below, a deep level stays put while those edges move, so its depth changes by that edge's shift.", "With r²SCAN+rVV10, VASP also relaxed the states that are stable or nearly so in a larger supercell, of 96 atoms whose images lie 14.6 Å apart, and corrected them likewise. That changed their energies by −0.17 eV at 0, −0.04 eV at −1 and −0.02 eV at −2. In that cell they and the perfect crystal were last relaxed with four k-points in place of one, which by itself changed their energies by up to 0.07 eV. One more state was run in that cell, but at a charge of +1, a carrier that was held in the first cell didn't stay localised there by our test, which can be too strict, so its energy is less sure. The results include those changes, while the structures and the relaxation that follows a capture are the first cell's. Any other charge takes the change of the nearest one that was repeated. Counting from the valence-band top, the first cell alone gave (0/−1) at 0.43 eV. A still larger cell might move (0/−1) by up to as much again, either way.", "No positive state was found to be stable in the gap (though the crossing (+1/0) lies only 0.16 eV inside the valence band).", "At a charge of −1, with two unpaired electrons and 75% of the atoms' spin on one Ni, it has 4 As at 2.34 to 2.38 Å, where Al had 4 As at 2.47 Å. At a charge of 0, with three unpaired electrons and 58% of the atoms' spin on one Ni, it has 4 As at 2.35 Å, where Al had 4 As at 2.47 Å.", "These energies put the crystal 8 meV per atom above its competing phases of other formulas, which is within the functional's error, so it is taken as level with them, which narrows the chemical potentials' range or fixes them.", "At a charge of −1 the defect can capture a hole from the valence-band top, which frees 0.55 eV. The atoms then move, by 2.5 amu^½ Å in mass-weighted distance, and give 0.12 eV to phonons, so the emission peaks at 0.44 eV. Of that relaxation, 0.03 eV is the correction for the cell's size, mostly for the ions' polarisation beyond it. The motion and its forces are only those within the cell. By the forces that set off that motion, the phonons' mean energy is 18 meV, and so the Huang–Rhys factor is 6.4. That makes the band 0.11 eV wide at half its height in the cold, and 0.19 eV at 300 K. The two states' parabolas cross 0.41 eV up, which is the classical barrier to capture without light. Any error in HSE06's gap passes into these energies. Stiff modes rule the phonons' mean energy, so the Huang–Rhys factor is a lower bound. This isn't the light of a transition within Ni's own d or f shells, which wasn't calculated. In our tests of an earlier version of this method in GaN, emission peaks were 0.15 to 0.9 eV too low, or 4 to 26% of its gap.", "Where Ni has a partly filled d or f shell, its levels are less sure, since r²SCAN misplaces such a shell.", "These numbers aren't settled, and are only for information. With the Fermi level at the valence-band top, the formation energy came out at 2.61 eV at a charge of +3.", "With the Fermi level at the valence-band top, the formation energy is 5.30 eV at a charge of −3. By these runs that charge is never stable, and in a larger cell the defect may not keep it.", "At a charge of +2, where it isn't stable, the last carriers may be the band's own, which only so small a cell holds near the defect.", "The chemical potentials rest on energies at 0 K in r²SCAN+rVV10, by our DFT code, of the elements, the host and any competing phases, each relaxed within its symmetry and searched for lower magnetic states in small cells. Those phases were picked from lists of known and predicted crystals by earlier calculations and learned potentials' estimates, so one may have been missed. Unmeasured cells that seem to be only the host with a little of the guest weren't counted."], "on HSE06": ["Our DFT code then relaxed the perfect cell and nine of the defect's structures in HSE06, on the same lattice but without dispersion forces. The perfect cell's atoms hardly moved. The valence-band top and the gap of 1.04 eV are HSE06's by our DFT code for the crystal's own cell, whose atoms were relaxed likewise, but on a k-mesh and with its symmetry kept. That hardly changed the gap.", "At each structure's end our DFT code searched for a lower electronic state, with the net spin free. The atoms were held in that search, so it can miss a state that is lower only once they have moved. For the states that count it found none more than 0.03 eV lower.", "At a charge of 0 the defect was also relaxed from the structure and spin that it has in DD-RSH-CAM, which gave no clearly lower state that it holds tightly.", "With r²SCAN+rVV10, VASP also relaxed the states that are stable or nearly so in a larger supercell, of 96 atoms whose images lie 14.6 Å apart, and corrected them likewise. That changed their energies by −0.17 eV at 0, −0.04 eV at −1 and −0.02 eV at −2. In that cell they and the perfect crystal were last relaxed with four k-points in place of one, which by itself changed their energies by up to 0.07 eV. One more state was run in that cell, but at a charge of +1, a carrier that was held in the first cell didn't stay localised there by our test, which can be too strict, so its energy is less sure. HSE06 wasn't run in that cell, and its energies at those charges are given the same changes. A still larger cell might move a level by up to as much again, either way. Any other charge takes the change of the nearest one that was repeated.", "As the Fermi level rises through the gap, the defect's charge goes from 0 to −1. (0/−1) lies 0.15 eV above the valence-band top and 0.88 eV below the conduction-band bottom. No positive state was found to be stable in the gap (though the crossing (+1/0) lies only 0.39 eV inside the valence band).", "Counting from the valence-band top, the study from r²SCAN+rVV10's energies, in the same gap, has (0/−1) at 0.55 eV.", "At a charge of −1, with two unpaired electrons and 76% of the atoms' spin on one Ni, it has 4 As at 2.42 to 2.45 Å, where Al had 4 As at 2.47 Å. At a charge of 0, with three unpaired electrons and 50% of the atoms' spin on one Ni, it has 4 As at 2.38 Å, where Al had 4 As at 2.47 Å.", "The defect's own relaxation in HSE06 gained 0.02 eV at +3, 0.06 eV at +2, 0.04 eV at +1, 0.04 eV at 0, 0.10 eV at −1, 0.10 eV at −2 and 0.02 eV at −3.", "At a charge of 0 the defect can capture an electron from the conduction-band bottom, which frees 0.88 eV. The atoms then move, by 2.7 amu^½ Å in mass-weighted distance, and give 0.20 eV to phonons, so the emission peaks at 0.68 eV. Of that relaxation, 0.04 eV is the correction for the cell's size, mostly for the ions' polarisation beyond it. The motion and its forces are only those within the cell. By the forces that set off that motion, the phonons' mean energy is 22 meV, and so the Huang–Rhys factor is 9.1. That makes the band 0.16 eV wide at half its height in the cold, and 0.25 eV at 300 K. The two states' parabolas cross 0.58 eV up, which is the classical barrier to capture without light. Any error in HSE06's gap passes into these energies. Stiff modes rule the phonons' mean energy, so the Huang–Rhys factor is a lower bound. This isn't the light of a transition within Ni's own d or f shells, which wasn't calculated. This hybrid's light, as it's calculated here, wasn't checked against measurement.", "Where Ni has a partly filled d or f shell, its levels are less sure, since its starting structures and spins come from semilocal functionals, and a hybrid too can misplace such a shell."], "on DD-RSH-CAM": ["Our DFT code then relaxed the perfect cell and ten of the defect's structures in DD-RSH-CAM, on the same lattice but without dispersion forces. The perfect cell's atoms hardly moved. The valence-band top and the gap of 1.15 eV are DD-RSH-CAM's by our DFT code for the crystal's own cell, whose atoms were relaxed likewise, but on a k-mesh and with its symmetry kept. That hardly changed the gap. DD-RSH-CAM's share of exact exchange falls from 100% at short range to 9% at long range, which is the inverse of the crystal's electronic permittivity, and is half way between at 0.4 Å.", "At each structure's end our DFT code searched for a lower electronic state, with the net spin free. The atoms were held in that search, so it can miss a state that is lower only once they have moved. At a charge of +3 it found a state 1.91 eV lower, with a net moment of 0.0 μB, which isn't counted, since a carrier is in a band or a wide orbital there, which gains too much by exchange with itself in so small a cell. At a charge of −3 that search didn't finish.", "At a charge of +1 the defect was also relaxed from the structure and spin that it has in HSE06, which gave no clearly lower state that it holds tightly. At a charge of 0 the defect was also relaxed from the structure and spin that it has in HSE06, which gave no clearly lower state that it holds tightly.", "With r²SCAN+rVV10, VASP also relaxed the states that are stable or nearly so in a larger supercell, of 96 atoms whose images lie 14.6 Å apart, and corrected them likewise. That changed their energies by −0.17 eV at 0, −0.04 eV at −1 and −0.02 eV at −2. In that cell they and the perfect crystal were last relaxed with four k-points in place of one, which by itself changed their energies by up to 0.07 eV. One more state was run in that cell, but at a charge of +1, a carrier that was held in the first cell didn't stay localised there by our test, which can be too strict, so its energy is less sure. DD-RSH-CAM wasn't run in that cell, and its energies at those charges are given the same changes. A still larger cell might move a level by up to as much again, either way. Any other charge takes the change of the nearest one that was repeated.", "As the Fermi level rises through the gap, the defect's charge goes from 0 to −1. (0/−1) lies 0.01 eV above the valence-band top and 1.14 eV below the conduction-band bottom. No positive state was found to be stable in the gap.", "Counting from the valence-band top, the study from r²SCAN+rVV10's energies, in HSE06's gap of 1.0 eV, has (0/−1) at 0.55 eV. That puts (0/−1) 0.48 eV below HSE06's conduction-band bottom.", "At a charge of −1, with two unpaired electrons and 93% of the atoms' spin on one Ni, it has 4 As at 2.48 to 2.51 Å, where Al had 4 As at 2.47 Å. At a charge of 0, with three unpaired electrons and 64% of the atoms' spin on one Ni, it has 4 As at 2.48 to 2.52 Å, where Al had 4 As at 2.47 Å.", "In DD-RSH-CAM some of the charge is in a band at a charge of +2 and +1, so those are left out.", "The defect's own relaxation in DD-RSH-CAM gained 0.31 eV at +3, 0.42 eV at 0, 0.36 eV at −1, 0.22 eV at −2 and 0.01 eV at −3.", "Where Ni has a partly filled d or f shell, its levels are less sure, since its starting structures and spins come from semilocal functionals, and a hybrid too can misplace such a shell."]}, "run_times": ["HSE06 single point, with a search for lower states, in our DFT code, 2 runs (48 atoms): 199 to 1,215 s each on 8 vCPUs (AMD EPYC).", "HSE06 relaxation, with a search for lower states, in our DFT code, 11 runs (48 atoms): 180 to 2,287 s each on 8 vCPUs (AMD EPYC, Intel Xeon).", "HSE06 band edges of the host in our DFT code, 2 runs (8 atoms): 14 to 26 s each on 16 vCPUs (AMD EPYC, Intel Xeon).", "HSE06 relaxation of the host's own cell in our DFT code (8 atoms): 22 s on 8 vCPUs (Intel Xeon).", "DD-RSH-CAM single point, with a search for lower states, in our DFT code (48 atoms): 219 s on 8 vCPUs (AMD EPYC).", "DD-RSH-CAM relaxation, with a search for lower states, in our DFT code, 11 runs (48 atoms): 167 to 7,461 s each on 8 vCPUs (AMD EPYC, Intel Xeon).", "DD-RSH-CAM band edges of the host in our DFT code, 2 runs (8 atoms): 13 to 25 s each on 16 vCPUs (AMD EPYC, Intel Xeon).", "DD-RSH-CAM relaxation of the host's own cell in our DFT code (8 atoms): 57 s on 8 vCPUs (Intel Xeon).", "HSE06 single point of a reference in our DFT code, 2 runs (1 atoms): 7 to 94 s each on 8 vCPUs (AMD EPYC).", "r²SCAN+rVV10 single point, with a search for lower states, in our DFT code, 3 runs (48 atoms): 69 to 290 s each on 8 vCPUs (AMD EPYC, Intel Xeon).", "r²SCAN+rVV10 single point of a reference in our DFT code, 2 runs (1 atoms): 5 to 6 s each on 8 vCPUs (AMD EPYC, Intel Xeon)."]}